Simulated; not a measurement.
{"material": "amorphous Ta₂O₅ on monolayer WS₂", "family": "amorphous insulators on monolayer channels", "design": {"channel": "WS2", "host": "Ta", "guest": null, "share": 0.4, "nitrogen": 0}, "what": "one periodic stack of amorphous Ta₂O₅ and monolayer WS₂, with two interfaces", "formula": "Ta30W12H8O79S24", "method": "A stack is periodic, with one perfect trigonal prismatic sheet of 12 formula units between the two faces of a film of the insulator. The film was melted and quenched alone by the learned potential PET-MAD, with every mass set to 25 u, and four hydrogens on each face, which extra anions balance (two H₂O in an oxide). Restraints kept it within 21 Å, the anions apart, and each hydrogen on an anion near its face. That potential, with D3's dispersion, laid the sheet on the film and set the stack's height. Then r²SCAN+rVV10 relaxed its atoms for up to about eight steps at Γ, and r²SCAN at one other k-point lined up the sheet and the film's middle by the potentials at their atoms. The insulator's edges are medians over 6 cells of the glass alone, which PET-MAD quenched and r²SCAN relaxed. They are from PBE0 with 1/ε∞ of exact exchange, in one snapshot of PET-MAD's zero-point and 300 K vibrations. The sheet is cut from the 2H crystal, as r²SCAN+rVV10 relaxes that. Its edges are the free sheet's in HSE06, each moved as spin–orbit coupling moves r²SCAN's. The code is our DFT code, but for the crystal, the spin–orbit shifts and the glass's ε∞, which are VASP's.", "check_against_measurements": {"summary": "This method failed its check, against 20 barriers for holes by photoemission on MoS₂ and WS₂ of one or more layers. A change of insulator was 1.31 eV off (root mean square), where 0.5 was allowed and predicting no change gives 1.28. The values were 1.0 eV off, and the worst, one each of TiO₂ and ZnO, 2.5 eV. Three changes of channel on silica were 0.95 eV off, against 0.57. Six conduction edges by internal photoemission were from 0.4 eV too low to 1.4 eV too high. These figures are from before hydrogen was tethered to the anions in the melt. The channel's gap, which the barrier for electrons subtracts, is unchecked, as are the density, the permittivity and the bonds.", "properties": {}}, "caveats": ["The barriers rest on the dipoles of the film's faces, which the potential and the assumed amount of hydrogen set, and the standard errors leave that out. The potential feels no long-range field, and nothing keeps a film unpolarised. So a stack's barriers are for the film's middle, between faces whose own can differ by 2 eV. An insulator that is grown on a sheet may meet it quite differently, and its screening of the sheet's gap isn't included.", "A stack has a gap if r²SCAN gives it over 0.3 eV at its one k-point. The others are averaged in, and the mean is unsound if they are the majority.", "By our own rule, a cell is partly crystallised if its cations' strongest Bragg peak is over half a perfect crystal's. Glassy ones have 0.15 to 0.4 of it, and some lie between.", "The hybrid's gaps of these glasses can miss those of real films by about 2 eV either way. Silica's is 9.9 eV against a measured 8.9 (Afanas'ev and Stesmans, 2000).", "The quick quench leaves defects in some films, such as molecules of water, or silicon with under four anions."], "this_stack": {"electron_barrier_ev": 1.025, "hole_barrier_ev": 2.565, "r2scan_gap_at_one_k_point_ev": 2.335}, "mean_of_all_stacks": {"electron_barrier_ev": 0.721, "hole_barrier_ev": 2.868, "percent_with_a_gap": 100.0}, "partly_crystallised": false, "strongest_bragg_peak_of_the_cations": 0.314, "closest_pair_across_without_hydrogen": {"atoms": "S–O", "angstrom": 3.11}, "hydrogens_on_no_anion": 0, "oxygens_with_two_or_more_hydrogens": 0, "quench_ps": 13.8, "structure_from_learned_potential": {"lattice_angstrom": [[10.97, 0.0, 0.0], [-5.485, 9.5, 0.0], [0.0, 0.0, 27.171]], "sites_fractional": [["W", 0.1663, 0.663, 0.052], ["S", 0.8317, 0.3296, 0.9949], ["S", 0.8314, 0.3306, 0.1098], ["W", 0.3323, 0.9967, 0.0528], ["S", 0.9986, 0.6635, 0.9946], ["S", 0.9996, 0.6633, 0.1086], ["W", 0.1645, 0.1624, 0.0535], ["S", 0.8316, 0.8295, 0.9948], ["S", 0.8321, 0.8301, 0.1098], ["W", 0.3317, 0.4961, 0.0528], ["S", 0.9995, 0.1633, 0.9953], ["S", 0.9974, 0.163, 0.1104], ["W", 0.4988, 0.8299, 0.0525], ["S", 0.1659, 0.4957, 0.995], ["S", 0.1654, 0.4971, 0.11], ["W", 0.498, 0.3294, 0.053], ["S", 0.166, 0.9973, 0.9954], ["S", 0.1649, 0.9952, 0.1104], ["W", 0.6653, 0.6636, 0.0526], ["S", 0.3303, 0.3279, 0.9963], ["S", 0.3326, 0.3306, 0.1107], ["W", 0.8318, 0.9965, 0.0524], ["S", 0.4983, 0.6626, 0.9953], ["S", 0.499, 0.6634, 0.1101], ["W", 0.6652, 0.1631, 0.0524], ["S", 0.3328, 0.831, 0.9949], ["S", 0.3319, 0.8296, 0.1099], ["W", 0.8317, 0.4962, 0.052], ["S", 0.4983, 0.1638, 0.9955], ["S", 0.4994, 0.1636, 0.1103], ["W", 0.9986, 0.8304, 0.0523], ["S", 0.6639, 0.496, 0.9952], ["S", 0.666, 0.4973, 0.1098], ["W", 0.9986, 0.3298, 0.0526], ["S", 0.6652, 0.9967, 0.9949], ["S", 0.6652, 0.9967, 0.1099], ["O", 0.5859, 0.219, 0.6169], ["O", 0.8999, 0.9779, 0.775], ["O", 0.7862, 0.3703, 0.6843], ["O", 0.5431, 0.1242, 0.8829], ["Ta", 0.8858, 0.6142, 0.3718], ["Ta", 0.6695, 0.0829, 0.3373], ["O", 0.7596, 0.3572, 0.544], ["Ta", 0.6075, 0.0182, 0.6046], ["O", 0.0047, 0.0853, 0.4039], ["O", 0.6847, 0.7765, 0.4837], ["O", 0.1705, 0.2397, 0.4825], ["O", 0.1996, 0.7046, 0.6519], ["O", 0.241, 0.8633, 0.3244], ["O", 0.9811, 0.3504, 0.4969], ["Ta", 0.9303, 0.7126, 0.5612], ["O", 0.4805, 0.0019, 0.7923], ["O", 0.9449, 0.9293, 0.3125], ["O", 0.6716, 0.3945, 0.8411], ["O", 0.0789, 0.3428, 0.2787], ["O", 0.2286, 0.0108, 0.4066], ["O", 0.4674, 0.5763, 0.5468], ["O", 0.4046, 0.9318, 0.5968], ["O", 0.831, 0.2566, 0.3249], ["O", 0.3096, 0.7656, 0.4079], ["Ta", 0.3361, 0.6064, 0.411], ["O", 0.7073, 0.2365, 0.7728], ["Ta", 0.8037, 0.3775, 0.6137], ["O", 0.9535, 0.868, 0.5171], ["O", 0.3044, 0.4069, 0.811], ["O", 0.3842, 0.2877, 0.5605], ["Ta", 0.0675, 0.9935, 0.3665], ["O", 0.2305, 0.5067, 0.3553], ["O", 0.4086, 0.052, 0.2348], ["O", 0.5903, 0.9906, 0.6744], ["O", 0.3425, 0.7212, 0.7379], ["O", 0.7954, 0.1779, 0.6106], ["Ta", 0.5644, 0.2049, 0.8184], ["O", 0.0599, 0.2296, 0.6629], ["O", 0.7368, 0.8213, 0.2417], ["Ta", 0.0308, 0.4016, 0.3377], ["O", 0.3133, 0.4555, 0.7124], ["Ta", 0.6348, 0.5935, 0.4571], ["O", 0.4427, 0.7059, 0.8438], ["O", 0.5419, 0.4735, 0.6235], ["O", 0.2207, 0.1054, 0.3164], ["O", 0.3375, 0.9454, 0.7008], ["O", 0.4657, 0.0214, 0.4471], ["Ta", 0.3675, 0.3438, 0.7521], ["O", 0.2801, 0.0864, 0.6316], ["O", 0.9301, 0.5303, 0.4246], ["O", 0.4932, 0.0789, 0.3453], ["O", 0.0677, 0.4816, 0.7111], ["O", 0.9395, 0.0785, 0.5659], ["Ta", 0.254, 0.5849, 0.6897], ["O", 0.0115, 0.6194, 0.5254], ["Ta", 0.0083, 0.2199, 0.4578], ["O", 0.0756, 0.8302, 0.602], ["O", 0.4184, 0.2222, 0.7939], ["O", 0.9307, 0.6948, 0.855], ["O", 0.6145, 0.8574, 0.7554], ["Ta", 0.3332, 0.3978, 0.5233], ["O", 0.6448, 0.9663, 0.2884], ["Ta", 0.7596, 0.8308, 0.7298], ["Ta", 0.25, 0.9841, 0.2766], ["O", 0.4451, 0.2992, 0.6953], ["Ta", 0.0105, 0.2518, 0.6016], ["O", 0.8407, 0.564, 0.6088], ["Ta", 0.0021, 0.1235, 0.7301], ["O", 0.9925, 0.5476, 0.331], ["O", 0.8929, 0.517, 0.7818], ["Ta", 0.4786, 0.9169, 0.7343], ["O", 0.6163, 0.0581, 0.5318], ["Ta", 0.5603, 0.6474, 0.6132], ["O", 0.3901, 0.6302, 0.6357], ["Ta", 0.3523, 0.9513, 0.3916], ["Ta", 0.8801, 0.4529, 0.4911], ["Ta", 0.7726, 0.5851, 0.8141], ["O", 0.6733, 0.6513, 0.8549], ["O", 0.5503, 0.5045, 0.7811], ["Ta", 0.4428, 0.263, 0.6269], ["Ta", 0.8085, 0.9014, 0.5344], ["O", 0.4727, 0.4269, 0.4699], ["O", 0.8577, 0.6696, 0.2046], ["O", 0.763, 0.7383, 0.5774], ["O", 0.5176, 0.6459, 0.4075], ["O", 0.0857, 0.8895, 0.241], ["O", 0.7347, 0.2701, 0.4515], ["O", 0.9914, 0.4189, 0.6081], ["O", 0.008, 0.3178, 0.4004], ["O", 0.7065, 0.5569, 0.3977], ["O", 0.6544, 0.7227, 0.6738], ["O", 0.272, 0.5106, 0.4678], ["O", 0.4362, 0.457, 0.9017], ["O", 0.1854, 0.1736, 0.7455], ["O", 0.7695, 0.5726, 0.4949], ["O", 0.8046, 0.7005, 0.7566], ["O", 0.6736, 0.0095, 0.3985], ["Ta", 0.6572, 0.0859, 0.4657], ["O", 0.8208, 0.6438, 0.307], ["Ta", 0.4715, 0.5502, 0.8398], ["O", 0.9831, 0.8005, 0.3895], ["O", 0.9463, 0.2445, 0.756], ["Ta", 0.254, 0.8931, 0.6373], ["O", 0.6466, 0.8752, 0.5854], ["O", 0.8283, 0.0609, 0.4797], ["O", 0.1837, 0.3613, 0.5697], ["O", 0.884, 0.972, 0.6844], ["Ta", 0.8822, 0.377, 0.7418], ["Ta", 0.8765, 0.7828, 0.2596], ["H", 0.922, 0.6649, 0.1814], ["H", 0.4891, 0.0384, 0.2338], ["H", 0.0094, 0.2745, 0.2569], ["H", 0.6982, 0.8753, 0.2592], ["H", 0.9209, 0.7546, 0.8786], ["H", 0.4984, 0.024, 0.8873], ["H", 0.5197, 0.4821, 0.9207], ["H", 0.4992, 0.7892, 0.8243]]}, "structure_after_r2scan": {"lattice_angstrom": [[10.97, 0.0, 0.0], [-5.485, 9.5, 0.0], [0.0, 0.0, 27.171]], "sites_fractional": [["W", 0.148, 0.6318, 0.0546], ["S", 0.8133, 0.2979, 0.997], ["S", 0.8137, 0.2989, 0.1126], ["W", 0.3135, 0.9652, 0.0553], ["S", 0.9808, 0.632, 0.997], ["S", 0.9811, 0.6311, 0.1116], ["W", 0.1467, 0.1316, 0.0554], ["S", 0.8135, 0.7987, 0.997], ["S", 0.8135, 0.7986, 0.1125], ["W", 0.3137, 0.4651, 0.0551], ["S", 0.9805, 0.1317, 0.9974], ["S", 0.9797, 0.1319, 0.1129], ["W", 0.4805, 0.799, 0.0553], ["S", 0.1476, 0.4648, 0.997], ["S", 0.147, 0.4652, 0.1127], ["W", 0.4797, 0.2983, 0.0551], ["S", 0.1471, 0.9656, 0.9974], ["S", 0.1464, 0.9646, 0.113], ["W", 0.6469, 0.6321, 0.0549], ["S", 0.3125, 0.2975, 0.9976], ["S", 0.3136, 0.2985, 0.1131], ["W", 0.8135, 0.9652, 0.055], ["S", 0.4801, 0.6328, 0.9975], ["S", 0.4806, 0.632, 0.1129], ["W", 0.6469, 0.132, 0.055], ["S", 0.3145, 0.7995, 0.9972], ["S", 0.3134, 0.7983, 0.1129], ["W", 0.8133, 0.4646, 0.0545], ["S", 0.4797, 0.1316, 0.9975], ["S", 0.4803, 0.1321, 0.1129], ["W", 0.9801, 0.7987, 0.0548], ["S", 0.6462, 0.4648, 0.9971], ["S", 0.6473, 0.4654, 0.1125], ["W", 0.9803, 0.2987, 0.0549], ["S", 0.6467, 0.9653, 0.9973], ["S", 0.6473, 0.9656, 0.113], ["O", 0.5962, 0.2324, 0.6171], ["O", 0.9082, 0.9916, 0.7691], ["O", 0.8009, 0.3976, 0.6809], ["O", 0.5484, 0.1383, 0.8792], ["Ta", 0.8667, 0.6379, 0.379], ["Ta", 0.6708, 0.0826, 0.3355], ["O", 0.7527, 0.3666, 0.5401], ["Ta", 0.6207, 0.0354, 0.6038], ["O", 0.0615, 0.1435, 0.3983], ["O", 0.6792, 0.8188, 0.4845], ["O", 0.1792, 0.2173, 0.4887], ["O", 0.2116, 0.7172, 0.6457], ["O", 0.2396, 0.8379, 0.3339], ["O", 0.9852, 0.3436, 0.5063], ["Ta", 0.9268, 0.7209, 0.5537], ["O", 0.4838, 0.0112, 0.7886], ["O", 0.9755, 0.9552, 0.315], ["O", 0.6744, 0.4062, 0.8372], ["O", 0.0576, 0.371, 0.2776], ["O", 0.2429, 0.0135, 0.4142], ["O", 0.4943, 0.5818, 0.5348], ["O", 0.4193, 0.9546, 0.592], ["O", 0.8172, 0.2698, 0.3303], ["O", 0.2658, 0.7426, 0.4234], ["Ta", 0.2989, 0.5907, 0.4146], ["O", 0.7087, 0.2526, 0.7674], ["Ta", 0.8089, 0.3953, 0.6107], ["O", 0.9511, 0.8842, 0.5148], ["O", 0.3116, 0.4221, 0.8077], ["O", 0.4036, 0.2793, 0.5567], ["Ta", 0.095, 0.0147, 0.3692], ["O", 0.2217, 0.5247, 0.3525], ["O", 0.4264, 0.0317, 0.2386], ["O", 0.6041, 0.0112, 0.673], ["O", 0.349, 0.7303, 0.7326], ["O", 0.8052, 0.201, 0.6078], ["Ta", 0.5663, 0.2154, 0.8147], ["O", 0.0603, 0.2506, 0.6579], ["O", 0.7865, 0.8658, 0.2369], ["Ta", 0.013, 0.4199, 0.3396], ["O", 0.326, 0.47, 0.7074], ["Ta", 0.6143, 0.6156, 0.4693], ["O", 0.4434, 0.7141, 0.8457], ["O", 0.5264, 0.4741, 0.6196], ["O", 0.2536, 0.1005, 0.3217], ["O", 0.345, 0.9525, 0.6949], ["O", 0.4863, 0.9965, 0.4454], ["Ta", 0.3729, 0.3589, 0.7504], ["O", 0.2826, 0.097, 0.6312], ["O", 0.8918, 0.527, 0.4282], ["O", 0.4817, 0.0487, 0.346], ["O", 0.0777, 0.4975, 0.709], ["O", 0.945, 0.0986, 0.5661], ["Ta", 0.2603, 0.5952, 0.6844], ["O", 0.9993, 0.6177, 0.5189], ["Ta", 0.0475, 0.2485, 0.4571], ["O", 0.0853, 0.8354, 0.5931], ["O", 0.4187, 0.2323, 0.792], ["O", 0.9298, 0.7037, 0.8524], ["O", 0.6205, 0.8664, 0.751], ["Ta", 0.3439, 0.3791, 0.5208], ["O", 0.6688, 0.9901, 0.2819], ["Ta", 0.7669, 0.8421, 0.7259], ["Ta", 0.2795, 0.9709, 0.2853], ["O", 0.4626, 0.3127, 0.6959], ["Ta", 0.0247, 0.2807, 0.595], ["O", 0.8373, 0.5777, 0.6042], ["Ta", 0.0067, 0.1372, 0.7232], ["O", 0.9717, 0.5625, 0.3378], ["O", 0.9005, 0.5294, 0.78], ["Ta", 0.4842, 0.9274, 0.7307], ["O", 0.6584, 0.0506, 0.5292], ["Ta", 0.5682, 0.6586, 0.6105], ["O", 0.3966, 0.6413, 0.6283], ["Ta", 0.3439, 0.9298, 0.3981], ["Ta", 0.8817, 0.4362, 0.4897], ["Ta", 0.7747, 0.5955, 0.8104], ["O", 0.6794, 0.6699, 0.8505], ["O", 0.5569, 0.5171, 0.7794], ["Ta", 0.4497, 0.2702, 0.6287], ["Ta", 0.8121, 0.9242, 0.5359], ["O", 0.4653, 0.4243, 0.4637], ["O", 0.8791, 0.6759, 0.2133], ["O", 0.7713, 0.7601, 0.5773], ["O", 0.4854, 0.661, 0.4185], ["O", 0.1123, 0.8894, 0.251], ["O", 0.7428, 0.2522, 0.4512], ["O", 0.9996, 0.4438, 0.6034], ["O", 0.0093, 0.3497, 0.4052], ["O", 0.6975, 0.6027, 0.4064], ["O", 0.6566, 0.7216, 0.6715], ["O", 0.231, 0.4561, 0.4645], ["O", 0.4443, 0.4619, 0.8993], ["O", 0.1913, 0.1903, 0.7386], ["O", 0.7553, 0.6008, 0.5018], ["O", 0.8133, 0.7124, 0.7526], ["O", 0.702, 0.008, 0.3919], ["Ta", 0.6819, 0.0681, 0.4609], ["O", 0.815, 0.6733, 0.3134], ["Ta", 0.4786, 0.563, 0.8396], ["O", 0.9863, 0.8238, 0.3958], ["O", 0.9478, 0.2542, 0.7507], ["Ta", 0.2605, 0.9034, 0.6307], ["O", 0.6486, 0.8812, 0.5914], ["O", 0.8724, 0.0813, 0.4728], ["O", 0.2095, 0.378, 0.5695], ["O", 0.8864, 0.9818, 0.6788], ["Ta", 0.8881, 0.3915, 0.7389], ["Ta", 0.9015, 0.8041, 0.2633], ["H", 0.9331, 0.6522, 0.1914], ["H", 0.5103, 0.0239, 0.2367], ["H", 0.989, 0.3113, 0.2537], ["H", 0.7402, 0.9142, 0.2534], ["H", 0.9237, 0.7675, 0.8753], ["H", 0.4947, 0.0396, 0.8866], ["H", 0.521, 0.4611, 0.9166], ["H", 0.5, 0.8054, 0.8308]]}, "definitions": "The barrier for holes is the channel's valence edge less the insulator's, and that for electrons is the insulator's conduction edge less the channel's. By our own rule, the glass's valence edge passes over one filled level for every 20 anions, which in oxides usually puts it 0.2 to 0.7 eV under the highest, and with nitrogen can put it further. Its conduction edge passes over up to as many empty levels that are spread over fewer than ten atoms.", "run_times": ["r²SCAN and HSE06 on the channel in our DFT code, 2 runs (3 to 12 atoms): 22 to 28 s each on 16 vCPUs (AMD EPYC, Intel Xeon).", "melt, quench and vibrations of the glass with PET-MAD, 6 runs (98 atoms): 900 to 1,981 s each on 4 vCPUs (AMD EPYC, Intel Xeon).", "r²SCAN relaxation of the glass in our DFT code, 6 runs (98 atoms): 135 to 507 s each on 16 vCPUs (AMD EPYC, Intel Xeon).", "levels of the glass in our DFT code, once with HSE06 and twice with dielectric-dependent PBE0, 6 runs (98 atoms): 205 to 414 s each on 16 vCPUs (AMD EPYC).", "melt and quench of the film with PET-MAD, 16 runs (117 atoms): 723 to 2,313 s each on 4 vCPUs (AMD EPYC, Intel Xeon).", "relaxation of the sheet on the film with PET-MAD and D3, 16 runs (153 atoms): 281 to 653 s each on 4 vCPUs (AMD EPYC, Intel Xeon).", "r²SCAN+rVV10 relaxation of the stack in our DFT code, 16 runs (153 atoms): 56 to 257 s each on 16 vCPUs (AMD EPYC, Intel Xeon)."]}